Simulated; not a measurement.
{"formula": "IrAl", "space_group": "Pm-3m", "property": "surface energy and work function", "of": {"face": "(1 1 1)", "termination": "half a plane of Ir, with Al at 0.86 Å beneath it as cut"}, "method": {"name": "r²SCAN on a slab", "program": "dft", "known_error": "In our r²SCAN tests, work functions were 0.2 eV too low on average and up to 0.7 (37 faces of 16 crystals), and five elements' mean surface energies within 21% of measurement; compounds' are untested."}, "notes": ["The surface stress is rough: in our test on one face of a metal, it went from 0.8 to 1.9 N/m with the mesh and the thickness.", "The cut leaves half of one plane on each side, and a face that ends in a whole plane can have very different values.", "The cut breaks 38.7 Ir–Al (2.59 Å), 19.3 Al–Al (2.99 Å) and 19.3 Ir–Ir (2.99 Å) bonds per nm², for the two new faces together.", "The slab is bare and stoichiometric. A learned potential (PET-OMat) chose its cut and starting positions, from which r²SCAN relaxed it. A reconstruction may have been missed, and no other thickness was tried.", "The values leave out spin–orbit coupling."], "values": {"surface_energy_J_per_m2": 2.46, "work_function_eV": 4.89, "tensile_surface_stress_averaged_over_directions_N_per_m": 3.0, "outer_atoms_move_out_from_slab_middle_A": {"Ir": -0.29}}, "structure": {"cell": {"a": 2.993}, "sites": [["Ir", "1a", 0, 0, 0], ["Al", "1b", 0.5, 0.5, 0.5]], "relaxed_in": "r²SCAN", "starting_structure": "a calculated one from the Materials Project", "slab": {"atoms": 36, "thickness_A": 15.6, "surface_cell": {"a": 4.23, "b": 7.33, "gamma": 90.0}}}, "ground_state": {"method": "r²SCAN", "program": "dft", "energy_above_hull_meV_per_atom": 0, "magnetic_order": "none"}, "notes_on_the_results": {"notes": ["Another cut of this face gives 2.52 J/m², as the mean of its two sides."]}, "run_times": {"this_property": ["The learned potential PET-OMat, first guess at the structure, which DFT may not use (2 atoms): 9 s on 4 vCPUs (AMD EPYC).", "The learned potential PET-OMat, screening and relaxations of candidate slabs, 3 runs (at most 112 atoms): from 14 s (1 face) to 53 s (7 faces) on 16 vCPUs (AMD EPYC), summing to 88 s.", "r²SCAN relaxation in a fixed cell, 4 runs (cell with vacuum): from 18 s (18 atoms, 81 k-points, 4 steps) to 80 s (36 atoms, 45 k-points, 4 steps) on 16 vCPUs, summing to 2.5 min.", "r²SCAN single point, 4 runs (cell with vacuum): from 10 s (18 atoms, 169 k-points) to 69 s (36 atoms, 104 k-points) on 16 vCPUs, summing to 1.9 min.", "r²SCAN single point, 4 runs: from 6 s (4 atoms, 3,718 k-points) to 27 s (4 atoms, 3,952 k-points) on 4 vCPUs (AMD EPYC), summing to 48 s.", "Together these used 98 vCPU-minutes.", "These runs were for 4 cuts of its faces together."]}}